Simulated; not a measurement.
{"formula": "Hf2TiFe3", "space_group": "P4/mmm", "property": "magnetic ordering temperature, exchange couplings and magnons", "method": {"name": "r²SCAN linear response, with a classical Monte Carlo", "program": "The DFT code and UppASD 6.0.2"}, "notes": ["The spins are turned slightly, with all the electrons free to relax, and the energy is mapped on E = −Σ J e·e over pairs of unit vectors, so a positive J favours parallel spins.", "The model leaves out anisotropy, which can hold a collinear order against a small gain.", "The Curie–Weiss temperature is much rougher than an ordering temperature, and can have the wrong sign where couplings compete.", "A coupling's neighbours are the number of such pairs that an atom of its first site has, on average.", "An element's sites are numbered as they come in the structure.", "The values leave out spin–orbit coupling.", "The remaining notes are on the crystal's structure and ground state.", "r²SCAN puts the magnetic metals Cr, Fe and Co too low in energy beside many of their compounds, so one that has been made can seem unstable, most of all where that element is among its competing phases."], "caution": "Some of these results are doubtful; see the notes after them.", "values": {"curie_temperature_K": null, "mean_field_temperature_K": null, "curie_weiss_temperature_K": 192, "model_keeps_the_order": false, "magnon_bandwidth_meV": null, "mean_spins_by_hirshfeld_partitioning_μB": {"Fe1": 0.46, "Fe2": 0.84}, "chief_couplings": [{"pair": "Fe2–Fe2", "distance_Å": 2.87, "neighbours": 1, "spins": "parallel", "J_meV": 2.1}, {"pair": "Fe2–Fe2", "distance_Å": 3.08, "neighbours": 4, "spins": "parallel", "J_meV": 13.0}, {"pair": "Fe2–Fe2", "distance_Å": 4.36, "neighbours": 4, "spins": "parallel", "J_meV": -1.4}, {"pair": "Fe2–Fe2", "distance_Å": 6.16, "neighbours": 4, "spins": "parallel", "J_meV": 6.0}, {"pair": "Fe2–Fe2", "distance_Å": 6.31, "neighbours": 1, "spins": "parallel", "J_meV": 2.9}, {"pair": "Fe1–Fe1", "distance_Å": 3.08, "neighbours": 4, "spins": "parallel", "J_meV": 1.8}, {"pair": "Fe1–Fe2", "distance_Å": 3.15, "neighbours": 2, "spins": "opposed", "J_meV": 4.5}, {"pair": "Fe1–Fe2", "distance_Å": 4.41, "neighbours": 8, "spins": "opposed", "J_meV": -1.8}, {"pair": "Fe1–Fe2", "distance_Å": 5.38, "neighbours": 8, "spins": "opposed", "J_meV": -1.3}]}, "structure": {"cell": {"a": 3.081, "c": 9.179}, "sites": [["Hf", "2g", 0, 0, 0.3284], ["Ti", "1a", 0, 0, 0], ["Fe", "1d", 0.5, 0.5, 0.5], ["Fe", "2h", 0.5, 0.5, 0.1565]], "relaxed_in": "r²SCAN", "starting_structure": "a calculated one from the Alexandria database"}, "ground_state": {"method": "r²SCAN", "program": "dft", "energy_above_hull_meV_per_atom": 74, "magnetic_order": "ferrimagnetic", "kind_of_order_is_decided_in_this_method": false}, "notes_on_the_results": {"notes": ["In this calculation it is a metal. The moments on Hf (0.14 μB) and Ti (0.67 μB) count as induced, and not as spins. Induced moments are by Hirshfeld's partitioning. The spins of Fe1 and Fe2 are given the atoms' own moments, by Hirshfeld's partitioning, since the DFT code's figure for the moment that turns with each is much smaller, or of the other sign. The magnons depend on that choice, and are rough.", "All of one atom's couplings add up to: Fe1 +19.8, Fe2 +77.0 meV. In such a sum each counts as positive where it favours this order. The model fades them out between 12 and 24 Å, and each sum is of the faded ones, though the chief couplings are given whole. In the model, parallel spins lie 13 meV per spin above this order, with the structure held.", "Cooled in UppASD, the model ends in another collinear order, 2.8 meV per spin below this order. That gain is 8.7% of the cooled state's energy. In that state the Fe2–Fe2 pairs at 4.21 Å that are parallel in this order have a mean cosine of −1.00, and the Fe2–Fe2 pairs at 9.18 Å that are parallel in this order have a mean cosine of −1.00.", "In a classical Monte Carlo (UppASD) the cooled state orders at 226 K, against 304 K in mean field. Since that state isn't the collinear order that was calculated, neither of its temperatures is given as a value. Couplings from small turns may not hold so far from the calculated order, so they suggest only that turning some spins would lower it. Moments this small change their size as they turn, which the model leaves out, so the temperatures may be wrong by a factor of two or more. In a ferrimagnet the Curie–Weiss temperature describes only the susceptibility far above the transition, and says little about the transition itself.", "The response is on a k-mesh of 1,024 points, with a smearing of 0.1 eV.", "A metal's distant couplings converge slowly. In our test on 142 metals of up to 16 atoms, by the force theorem, a k-mesh 1.5 times as fine, with the couplings faded out by 36 Å, changed the mean-field temperature by a median 1%. It changed those stiffnesses and magnon speeds that we would give as values by a median 3%, and one in ten by over 14%, and it reversed the order's stability against small turns in 9 of the metals.", "The remaining notes are on the crystal's structure and ground state.", "DFT often gives a metal weak moments that the real one lacks, so this one's may not be real."]}, "run_times": {"this_property": ["r²SCAN single point (6 atoms, 144 k-points, spin-polarised, light settings): 11 s on 4 vCPUs (AMD EPYC).", "r²SCAN single point with exchange couplings (6 atoms, 1,024 k-points, spin-polarised): 18 min on 8 vCPUs (Intel Xeon).", "UppASD, classical Heisenberg Monte Carlo temperature scan with the model's ground state (3 spins and 2,961 couplings per cell, supercells of some thousands of spins): 15 min on 4 vCPUs (AMD EPYC).", "Together these used 3.5 vCPU-hours."]}}